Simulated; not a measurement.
{"property": "capture of carriers at a defect's level", "host": "cubic BN", "formula": "BN", "space_group": "F-43m", "defect": "an interstitial H", "symbol": "H_i", "level": "(0/-1)", "method": "Every value is calculated by DFT, and not measured, in our plane-wave PAW DFT code. Each is under its method's name: the screened hybrid HSE06; DD-r²SCAN, which is r²SCAN with a share of 1/ε∞ = 0.224 of unscreened exact exchange; the middle-range hybrid HISS; or plain r²SCAN, whose gap is too narrow. The cell has 216 sites, on r²SCAN's lattice, with one mean-value k-point and smooth cutoffs centred on 480 eV (HSE06 and HISS) and 510 eV (DD-r²SCAN and r²SCAN). Each charge's start came from a search of many sites, shapes and spins in r²SCAN and HSE06, on an earlier build. HSE06 relaxed those starts. To find two states that a downhill path joins, one charge's structure is then given the other charge and relaxed. Each method relaxed both states at those spins, and followed each along the line through the minima, with closed shells kept unpolarised. Lower electronic states were searched for at both minima's structures, and not at the other points. The points take a looser SCF tolerance than the default, which moved a test's energy by under 0.2 meV. Where the carrier leaves its orbital on the defect, the difference of the two curves is extended as a straight line. Levels have Kumagai and Oba's correction (Phys. Rev. B 89, 195205), and count from that method's own band edges. The ions beyond the cell are added, as a second vibration that a point charge displaces, to the relaxation energies, Huang–Rhys factors, light, barriers and cross-sections. Cross-sections follow Alkauskas, Yan and Van de Walle (Phys. Rev. B 90, 075202), on each method's anharmonic curves. All take HSE06's electron–phonon coupling with the bands within 26 meV of the edge, uncorrected for the cell's charge, and a point charge's Sommerfeld factor at HSE06's harmonic mean mass. That analysis is by our own code. There is no spin–orbit coupling, dispersion term, vibrational entropy or narrowing of the gap by vibrations.", "lab_check": {"result": "This kind missed most of the marks that were set before it was compared with measurements. Only its levels passed. The figures are HSE06's, mostly for Si, Ge and GaN, and no gate oxide or silicon nitride was checked.", "levels": "Passed in HSE06 and DD-r²SCAN, and missed in the other two. 55 of 57 were found, and missed by 0.13 eV on average (10% of the gap), and by up to 0.67. DD-r²SCAN's missed by 0.13, HISS's by 0.18 and r²SCAN's by 0.28. Differences within a host missed by 0.14 eV, which is 90% of their mean size, though those over 0.2 eV had the right sign in 93% of pairs. The only three in oxides (Ga₂O₃ and ZnO) were all about 0.4 eV too shallow (34 to 71% of their depth). HSE06's gaps of GaN and AlN are 8% too narrow, and the other hybrids' 5 to 16% too wide. Oxides' gaps may be further off.", "relaxation_energies": "Missed. 20 were too large by 0.17 eV on average (53% of the measured mean), as an offset and not a factor, and the other hybrids' were larger still. In GaN about 0.07 eV of that comes from how the measured ones are defined. Changes within a host were good to 28%, and those over 0.1 eV had the right sign in 96% of pairs. Ten phonon energies were 37% too low, largely as they leave out the ions beyond the cell.", "light": "Missed. All 16 energies were too low, by 0.45 eV on average (17%; DD-r²SCAN's missed by 12% and HISS's by 11%) and by up to 1.3 in ZnO, though changes over 0.2 eV within a host all had the right sign. Ten widths in GaN were within 11% on average, but their order was unreliable.", "cross_sections": "Missed badly. 30 of 44 got a value. The 16 that release under three times their relaxation energy were off by a median factor of 10, and by up to 10⁵. The other 14 were off by a median factor of about 6,000, and by up to 10¹⁰ or more, nearly all too low, as were all 7 at attractive centres.", "barriers": "Missed. The cross-sections' own had a value for only 11, which missed by 0.02 eV on average, or as much as their size. Of the 16 classical barriers on the curves, 8 were under 0.1 eV, and the rest were 0.12 to 2.3 eV. So a high barrier or a small cross-section here doesn't show that the real capture is slow."}, "known_error": "A random sample, of 69 levels of 25 defects, was repeated in HSE06 in a cell about twice as large, at one k-point. In gaps over 2 eV the levels moved by 0.3% of the gap on average, the relaxation energies by 1.5% of their mean and the barriers by 5% of theirs. In narrower gaps those were 1.3%, 7% and 27%, the last mostly in a few cases. Cross-sections typically moved under twofold, but at worst by over 10⁵ (in Ge). By the later, fuller set of those repeats, about one in nine distances between the minima, and one in seven Huang–Rhys factors, moved by 10% or more. Searching 26 crossings in all coordinates changed their barriers by about 20% of their mean, and lowered 5 by over 0.1 eV. In a small cell, VASP's HSE06 repeated 172 sums of the two relaxation energies to 0.3% of their mean in the wider gaps, and to 0.5% in the narrower. In one more it ended in another electronic state, and was 55% higher. A barrier that rests on an extended curve is rough. Searching 61 defects again, with three times the random moves, found a lower state at 7 of their 183 stable charges (4%).", "definitions": "Q is the mass-weighted distance along the straight line from the higher charge's minimum (x = 0) to the lower's (x = 1). A charge's relaxation energy is its energy at the other's structure above its own minimum. Its phonon energy is from the cell's curvature along Q about that minimum, and its Huang–Rhys factor counts the phonons in its relaxation. A barrier on the curves is the least classical energy at which the two states meet, with the carrier at its band's edge. Tunnelling or a crossing off the line can make a real activation energy far lower, and a repulsive centre's field adds to it. Marcus's is (released − λ)²/4λ, for the mean relaxation energy λ, where the two are within twofold. A capture is inverted if it releases more than the final charge's relaxation energy. Light's energies are vertical ones, between the level and that band's edge. They're given where they lie in the gap and both charges keep the carrier on the defect, and don't show that it glows. A width is at half height, for a Gaussian. It takes one vibration along the line for all those in the cell, and so is narrower than they would give wherever soft and stiff ones both take part. A cross-section is for direct capture by many phonons alone, into one final structure, and is the coefficient over √(3kT/m), with the density-of-states mass. It leaves out capture through excited or hydrogen-like states, other vibrations, Auger capture and light, so a real one can be far larger. The carrier is taken to be in its band, though many oxides trap holes by themselves. A host's atom between the sites, with an empty site beside it, has sometimes just swung aside by about 1 Å, with its bonds whole. A small v is a vacancy.", "notes_with_values_in_HSE06_unless_they_name_another_method": ["Some of these results are doubtful; see the notes after them."], "band_gap_eV": {"HSE06": 5.79, "DD-r²SCAN": 6.68, "HISS": 6.65, "r²SCAN": 5.0}, "level_above_valence_band_eV": {"HSE06": 3.77, "DD-r²SCAN": 4.2, "HISS": 4.24, "r²SCAN": 3.17}, "distance_between_the_minima_u½Å": {"HSE06": 1.39, "DD-r²SCAN": 1.44, "HISS": 1.53, "r²SCAN": 1.33}, "longest_move_of_an_atom_Å": {"HSE06": 0.39, "DD-r²SCAN": 0.4, "HISS": 0.43, "r²SCAN": 0.37}, "part_of_each_relaxation_energy_from_ions_beyond_the_cell_eV": 0.15, "states": [{"charge": 0, "net_spin_μB": 1, "structure_in_HSE06": "One H lies between the sites, with 4 B at 1.58 Å and 6 N at 1.84 Å.", "relaxation_energy_eV": {"HSE06": 1.8, "DD-r²SCAN": 1.94, "HISS": 2.11, "r²SCAN": 1.65}, "phonon_energy_meV": {"HSE06": 108, "DD-r²SCAN": 109, "HISS": 110, "r²SCAN": 106}, "Huang_Rhys_factor": {"HSE06": 16.0, "DD-r²SCAN": 17.0, "HISS": 19.0, "r²SCAN": 15.0}}, {"charge": -1, "net_spin_μB": 0, "structure_in_HSE06": "One H lies between the sites, with 1 B at 1.17 Å.", "relaxation_energy_eV": {"HSE06": 1.12, "DD-r²SCAN": 1.25, "HISS": 1.38, "r²SCAN": 1.06}, "phonon_energy_meV": {"HSE06": 99, "DD-r²SCAN": 103, "HISS": 107, "r²SCAN": 98}, "Huang_Rhys_factor": {"HSE06": 11.0, "DD-r²SCAN": 12.0, "HISS": 12.0, "r²SCAN": 10.0}}], "electron_capture": {"reaction": "H_i(0) + e⁻ → H_i(-1)", "centre": "neutral", "energy_released_eV": {"HSE06": 2.02, "DD-r²SCAN": 2.48, "HISS": 2.41, "r²SCAN": 1.83}, "Marcus's_barrier_eV": {"HSE06": 0.05, "DD-r²SCAN": 0.12, "HISS": 0.06, "r²SCAN": 0.04}, "emitted_light_eV": {"HSE06": 0.89, "DD-r²SCAN": 1.22, "HISS": 1.03, "r²SCAN": 0.76}, "its_width_at_0_K_eV": {"HSE06": 0.54, "DD-r²SCAN": 0.56, "HISS": 0.56, "r²SCAN": 0.54}, "absorbed_light_that_frees_the_carrier_eV": {"HSE06": 3.82, "DD-r²SCAN": 4.42, "HISS": 4.52, "r²SCAN": 3.48}, "doubts_on_the_cross_section": "With the coupling at H_i(0) instead, HSE06 gives 5e-17 cm².", "direct_multiphonon_cross_section_at_300_K_cm²": {"HSE06": 6.9e-16, "DD-r²SCAN": 2.9e-17, "HISS": 2.4e-16, "r²SCAN": 2.1e-15}, "its_range_among_the_hybrids_in_decades": 1.4, "in_HSE06": {"coupling_eV_per_u½Å": 0.25, "coupling_taken_at": "H_i(-1)", "Sommerfeld_factor_at_300_K": 1.0, "coefficient_at_300_K_cm³_per_s": 1.3e-08, "cross_section_cm²": {"150 K": 9.5e-16, "450 K": 6.3e-16}, "its_activation_energy_near_300_K_eV": -0.01}}, "hole_capture": {"reaction": "H_i(-1) + h⁺ → H_i(0)", "centre": "attractive", "energy_released_eV": {"HSE06": 3.77, "DD-r²SCAN": 4.2, "HISS": 4.24, "r²SCAN": 3.17}, "barrier_rests_on_an_extended_curve_in": "HSE06, DD-r²SCAN, HISS and r²SCAN", "barrier_on_the_curves_eV": {"HSE06": "1.2 to 2.2, by where the extension begins"}, "Marcus's_barrier_eV": {"HSE06": 0.91, "DD-r²SCAN": 1.06, "HISS": 0.9, "r²SCAN": 0.6}, "emitted_light_eV": {"HSE06": 1.97, "DD-r²SCAN": 2.26, "HISS": 2.13, "r²SCAN": 1.52}, "its_width_at_0_K_eV": {"HSE06": 0.82, "DD-r²SCAN": 0.84, "HISS": 0.86, "r²SCAN": 0.78}, "absorbed_light_that_frees_the_carrier_eV": {"HSE06": 4.89, "DD-r²SCAN": 5.45, "HISS": 5.62, "r²SCAN": 4.23}, "doubts_on_the_cross_section": "An attractive centre often captures much faster through its hydrogen-like states.", "direct_multiphonon_cross_section_at_300_K_cm²": {"DD-r²SCAN": 1.1e-19, "HISS": 5.6e-19, "r²SCAN": 2.6e-17}, "its_range_among_the_hybrids_in_decades": 0.7, "in_HSE06": {"coupling_eV_per_u½Å": 0.035, "coupling_taken_at": "H_i(0)", "Sommerfeld_factor_at_300_K": 16.0}}, "agreement_between_methods": {"the_level_lies": {"in the gap's upper half": "HSE06, DD-r²SCAN, HISS and r²SCAN"}, "the_lower_barrier_on_the_curves_is": {"the electron's": "DD-r²SCAN, HISS and r²SCAN"}, "the_electron's_capture_is": {"inverted": "HSE06, DD-r²SCAN, HISS and r²SCAN"}, "the_hole's_capture_is": {"inverted": "HSE06, DD-r²SCAN, HISS and r²SCAN"}, "range_of_λ_among_the_hybrids_as_percent_of_its_mean": 17}, "atoms_in_HSE06": {"orbital_that_takes_the_carrier": "By Löwdin's projections at x = 0.5 and one k-point, which can make like atoms differ, it has 34% on H1 (mostly s), 6% on B4 (mostly p), 6% on N6 (mostly p), 6% on N2 (mostly p) and 6% on N3 (mostly p), and 2% on the half of the atoms that is furthest from the defect.", "bonds_and_near_distances_that_change_most_Å_from_0_to_-1": ["B4–N7 1.560 → 2.012", "B4–H1 1.575 → 1.171", "N7–B6 1.564 → 1.509", "N7–B7 1.563 → 1.509", "N7–B8 1.564 → 1.510", "N3–B5 1.553 → 1.526"], "columns": "atom | place at x = 0, in Å from the defect's middle | move to x = 1, in Å | moments at x = 0 and 1, in μB | Bader charges likewise", "nearest_atoms": ["H1 | 0.00 0.00 0.00 | 0.01 -0.01 -0.01 | 0.24 0.00 | -0.02 -0.65", "B1 | -0.91 -0.91 0.91 | 0.01 0.00 -0.01 | 0.05 0.00 | 2.21 2.22", "B2 | 0.91 0.91 0.91 | 0.00 -0.01 -0.01 | 0.05 0.00 | 2.21 2.22", "B3 | -0.91 0.91 -0.91 | 0.01 -0.01 0.00 | 0.05 0.00 | 2.21 2.22", "B4 | 0.91 -0.91 -0.91 | -0.22 0.22 0.22 | 0.05 0.00 | 2.21 2.13", "N1 | 0.00 1.84 0.00 | 0.00 0.01 0.00 | 0.06 0.00 | -2.22 -2.24", "N2 | 1.84 0.00 0.00 | 0.04 0.03 0.03 | 0.06 0.00 | -2.22 -2.25", "N3 | 0.00 0.00 -1.84 | -0.03 0.03 -0.04 | 0.06 0.00 | -2.22 -2.25", "N4 | 0.00 0.00 1.84 | 0.00 0.00 0.01 | 0.06 0.00 | -2.22 -2.24", "N5 | -1.84 0.00 0.00 | -0.01 0.00 0.00 | 0.06 0.00 | -2.22 -2.24", "N6 | 0.00 -1.84 0.00 | -0.03 -0.04 0.03 | 0.06 0.00 | -2.22 -2.25", "B5 | -0.91 -0.91 -2.72 | 0.01 0.00 -0.01 | 0.01 0.00 | 2.24 2.24", "N7 | 1.81 -1.81 -1.81 | 0.04 -0.04 -0.04 | 0.01 0.00 | -2.24 -2.20", "B6 | 0.90 -2.71 -2.71 | 0.03 0.01 0.01 | 0.00 0.00 | 2.24 2.24", "B7 | 2.71 -2.71 -0.90 | -0.01 0.01 -0.03 | 0.00 0.00 | 2.24 2.24", "B8 | 2.71 -0.90 -2.71 | -0.01 -0.03 0.01 | 0.00 0.00 | 2.24 2.24"]}, "curves_in_HSE06": {"columns": "x | Q in u½Å | the cell's energy in eV above its own minimum, of H_i(0) | of H_i(-1). Brackets mark a point that the curve leaves out, as one charge's electrons are changing their state there or before it, and a dash one that wasn't obtained.", "points": ["-0.76 | -1.06 | 2.660 | 4.436", "-0.60 | -0.83 | 1.448 | 3.111", "-0.43 | -0.59 | 0.639 | 2.154", "-0.26 | -0.36 | 0.210 | 1.549", "0.00 | 0.00 | 0.000 | 0.972", "0.25 | 0.35 | 0.140 | 0.623", "0.50 | 0.69 | 0.490 | 0.343", "0.75 | 1.04 | 0.994 | 0.109", "1.00 | 1.39 | 1.654 | 0.000", "1.30 | 1.81 | (2.667) | 0.269", "1.44 | 1.99 | (3.200) | 0.632", "1.61 | 2.23 | – | 1.447", "1.77 | 2.46 | – | 2.657"]}, "host_crystal": {"primitive_cell_Å": ["1.8049 -1.8049 0.0000", "-1.8049 0.0000 -1.8049", "1.8049 1.8049 0.0000"], "supercell_matrix": [[-3, 0, 3], [-3, 0, -3], [-3, -6, -3]], "nearest_image_Å": 10.8, "means_over_directions_in_r²SCAN": {"optical_permittivity": 4.46, "static_permittivity": 6.93, "mean_longitudinal_optical_phonon_meV": 161}, "masses_of_one_band_and_valley_in_HSE06": {"electron": {"density_of_states": 0.41, "harmonic_mean": 0.37}, "hole": {"density_of_states": 1.0, "harmonic_mean": 0.49}}}, "notes_on_the_results": {"notes_with_values_in_HSE06_unless_they_name_another_method": ["This H_i(0) lies 0.19 eV above the lowest that was found at that charge, and so is metastable. The level between the two charges' lowest states is at 3.96 eV from the valence band's edge.", "In HSE06 the range of the hole's barrier includes an extension from a point at which two orbitals seem to mix, which tends to be too high."]}, "run_times": ["HSE06 relaxation and search for lower electronic states in our DFT code, 4 runs (217 atoms): 16 to 19 s each on one H100.", "HSE06 in our DFT code: both charges' relaxations, the points of both curves, and the searches for lower electronic states (217 atoms): 104 s on one H100.", "HSE06 relaxation of the perfect supercell, and band edges in the primitive cell, in our DFT code (216 atoms): 10 s on one H100.", "HSE06 electron–phonon couplings with the band edges in our DFT code (217 atoms): 83 s on one H100.", "DD-r²SCAN in our DFT code: both charges' relaxations, the points of both curves, and the searches for lower electronic states (217 atoms): 121 s on one H100.", "DD-r²SCAN relaxation of the perfect supercell, and band edges in the primitive cell, in our DFT code (216 atoms): 12 s on one H100.", "HISS in our DFT code: both charges' relaxations, the points of both curves, and the searches for lower electronic states (217 atoms): 138 s on one H100.", "HISS relaxation of the perfect supercell, and band edges in the primitive cell, in our DFT code (216 atoms): 22 s on one H100.", "r²SCAN in our DFT code: both charges' relaxations, the points of both curves, and the searches for lower electronic states (217 atoms): 385 s on 32 vCPUs (AMD EPYC 9755).", "r²SCAN relaxation of the perfect supercell, and band edges in the primitive cell, in our DFT code (216 atoms): 12 s on 32 vCPUs (AMD EPYC 9755)."]}